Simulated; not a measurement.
{"subject": "In₂O₃ with P on 1.56% of the In sites (4.8×10²⁰ cm⁻³)", "series": ["Dopants on 1.56% of the In sites of In₂O₃ (4.8×10²⁰ cm⁻³)", "P on In in In₂O₃"], "host": {"name": "In₂O₃", "space_group": "Ia-3", "conventional_vectors_ang": {"a": [0.0, 0.0, -10.157], "b": [0.0, 10.157, 0.0], "c": [10.157, 0.0, 0.0]}, "about": "Its lattice was relaxed beforehand in our DFT code, with r²SCAN.", "conduction_edge_at": "Γ", "valence_edge_at": "0.19 of the way from Γ to H"}, "cell": {"about": "One neutral dopant in a periodic cell with the undoped lattice, so the dopants form an ordered array, all of them substitutional, with no pairs, clusters or compensating defects. It doesn't show whether so much can be dissolved, or how much of it would be active in a real sample. In particular, one neutral dopant can't form a negative DX centre by taking another's electron.", "formula": "In63O96P", "nearest_dopants_apart_ang": 14.4, "vectors_ang": [[0.0, 10.157, 10.157], [10.157, 0.0, 10.157], [10.157, 10.157, 0.0]]}, "structure": {"method": "r²SCAN in VASP 6.6.1 (our patched build), on a k-mesh of 3×3×3, through Γ, with our own optimiser. PBEsol first relaxed 12 starts with no symmetry in a cell of 80 atoms: the dopant on each of the 2 distinct sites, and on the best one or two, with its neighbours moved out or in, with a bond broken in either of two ways, and shaken. r²SCAN then relaxed the lowest few there, each with the symmetry that it nearly had, and the best once more with no symmetry and a bond stretched. That search was repeated in a cell of 40 atoms, where free electrons cost more, and its best form, if new, was tried too. The lowest, and up to five others that might be lower at this concentration, were then relaxed in this cell. A form with less symmetry is taken only if it's lower by about 0.03 eV. In r²SCAN, a dopant whose valence differs from the replaced atom's began with a moment, and unless one is given lost it, or was lower without it. A hybrid's own relaxation, which wasn't run, might trap a carrier that this leaves free.", "known_error": "The search can miss a lower form for a dopant with two or more spare electrons. ", "site": "In 24d, beside 6 O", "point_group": "2", "keeps_the_site's_symmetry": true, "dopant's_move_ang": 0.45, "bonds_ang": ["O 1.554", "O 1.554", "O 1.588", "O 1.588", "O 2.841", "O 2.841"], "the_replaced_atom's_bonds_ang": ["O 2.135", "O 2.135", "O 2.205", "O 2.205", "O 2.228", "O 2.228"], "atoms_near_the_dopant_ang": ["P 0.000 0.000 0.000", "O 0.772 0.936 -0.972", "O 0.772 -0.936 0.972", "O -0.972 -0.865 -0.911", "O -0.972 0.864 0.911", "O 1.805 -1.655 -1.442", "O 1.805 1.654 1.442", "In 0.161 -2.244 -2.592", "In 0.161 2.244 2.592", "In -2.437 0.013 -2.567", "In -2.437 -0.013 2.568", "In -2.470 -2.591 -0.314", "In -2.470 2.590 0.314", "In 2.662 -2.519 0.217", "In 2.661 2.519 -0.218", "In 2.689 0.121 2.537", "In 2.689 -0.121 -2.537", "In 0.057 2.878 -2.523", "In 0.057 -2.878 2.523", "O -0.949 1.318 -3.468", "O -0.949 -1.318 3.468", "O -3.373 1.409 -1.203", "O -3.373 -1.409 1.203", "O -1.032 -3.667 -1.562", "O -1.032 3.667 1.562", "O -1.479 3.671 -1.201", "O -1.479 -3.671 1.201", "O 3.869 0.962 -1.106", "O 3.869 -0.962 1.106"], "other_forms": [{"energy_over_it_eV": 0.95, "site": "In 8b, beside 6 O", "point_group": "-3", "keeps_the_site's_symmetry": true, "dopant's_move_ang": 0.0, "bonds_ang": ["O 1.780", "O 1.780", "O 1.780", "O 1.780", "O 1.780", "O 1.780"]}]}, "lattice_strain": {"method": "r²SCAN in VASP 6.6.1 (our patched build): the doped cell's stress, less the undoped cell's and corrected for the plane waves' cutoff and the forces left on its atoms, over the host's stiffness. This is the strain that would free the cell, to first order, averaged over the dopant's orientations. It includes the free carriers' own effect. The bands below are at the undoped lattice, and the gap's further change is the undoped host's under this strain, in r²SCAN.", "known_error": "Against measured lattices, for 17 dopants in Si, Ge, diamond, GaAs, GaSb and two oxides, the median error in the strain over the dopants' density was 0.25 Å³, or 9%, with every sign right, which passed our check. In those oxides, Nb's in SrTiO₃ was 1% too large, and Sn's in In₂O₃ 37% too small. It has no layered host.", "mean_linear_strain_percent": 0.093, "linear_strain_over_the_dopants'_density_ang3": 1.95, "gap's_further_change_eV": -0.016}, "bands": {"method": "Each method is a self-consistent run in VASP 6.6.1 (our patched build) on the structure above, with a Gaussian smearing of 0.08 eV and no spin–orbit coupling. Our own script unfolds its orbitals by projecting them on the host's Bloch states. A doped cell's band edge is where most of the weight of the host's edge state has gone, so the dopant's own states may lie in the gap beyond it. Where the dopant splits degenerate states, an edge or valley is the mean of those that fold onto one k-point of the cell. Changes are from the same cell with no dopant, and an edge's own shift is against the mean potential at the cores of the host's atoms beyond the dopant's neighbours. A share on an atom is that of the weight within all the atoms' spheres. Carriers count as free where over half of their orbital (or 35%, if that gives a whole number of them) lies on the host's few states nearest the edge, or nearly all on its nearest dozen, and the edge itself holds some. Two filled orbitals that share one such state evenly count as one. The plane waves reach 430 eV, with the PAW files In_d_GW, O_GW and P_GW. The undoped host's Fermi surface for that many carriers comes from fine k-meshes of its primitive cell, in the same method, at 0 K, and gives the rigid bands' values. The unfolded band's shift and slope at one pair of k-points then give the values with the dopant, and those with the same carriers in a uniform background in its place. Those points lie away from the array's Bragg planes, on HSE06's surface for the nearest of 0.5, 1, 2 or 3 carriers in the cell. An ordered array also slows an orbital just by mixing in the host's states that it folds nearby, as a random alloy wouldn't. So the slope is divided by that which the same mixture of up to 14 of the nearest would have in the rigid bands. The Fermi level and the edges keep the array's repulsion between those states, except among nearly level ones, whose mean is taken. The optical mass is ne²/ε₀ωp², with ωp unscreened, so a measured plasma edge lies lower by about √ε∞. It has no enhancement by phonons. None of these functionals has the carriers' dynamical screening, which narrows a real doped crystal's gap, and only the hybrid has part of their exchange. The absorption edge is the lowest vertical transition that the carriers don't block, whether or not it's allowed, with no excitons or band tails. The band that holds no carriers is taken to shift as its edge does. The array folds host states near the conduction edge onto each other, and the dopant's self-consistent potential mixes them. The scattering potential is the root-mean-square matrix element between those that first become nearly level, about 0.99 eV from the edge and 0.54 Å⁻¹ apart, times the cell's volume. Where a second band is nearly level at the same wavevector, the mean includes the element with it too, which may be zero by symmetry. In the Born approximation the rate of scattering between them goes as its square. It isn't a mobility, and says nothing of scattering between other states. It's left out where the dopant mixes them strongly with further levels. Levels are from the doped cell's valence edge, and their ranges are over the k-points that were run. The dopant's own are the states with over a quarter of their weight on it, within the energies that were looked at.", "known_error": "The masses missed our check against measured plasma energies: for 10 pairs of host and dopant, HSE06's median error was 32%, and the meta-GGAs' 19 to 34%. In HSE06, Mo in In₂O₃ got no mass, and counts as a miss. P in Ge was within 1%, Sn in In₂O₃ about 10% too light, C in GaAs 45% too heavy, and Nb in SrTiO₃ 65% too light. Two labs' masses for Al in ZnO themselves differ by a factor of 1.8. The rise of the absorption edge, or of the Fermi level over the valence edge, missed our check: for 10 donors in oxides and GaN, HSE06's was always above the measured one, by a median of 0.24 eV, or 82%, and the meta-GGAs' by 0.23 to 0.29 eV. It had the right order in 39 of the 41 pairs of one lab's samples that differ by over 0.05 eV. The gap's narrowing by carriers missed our check: for Si in β-Ga₂O₃ and Zn in GaAs, HSE06 gave only about 12% of that inferred from measurements, and the meta-GGAs about 5%. In our tests on F in ZnO and Al in Si, a cutoff of 620 eV with finer grids moved the meta-GGAs' change of gap, Fermi level and mass by at most 1%. For Al in 54 atoms of Si, a finer k-mesh moved HSE06's by 3%, 1% and under 1%. The array's shape matters. For 147 dopants in two shapes of cell, scaled to one concentration, r²SCAN's change of gap differed by a median of 0.012 eV (28% of it), and for one in ten by over 0.04 eV, or more than its own size. Between two shapes of cell, for 120 donors and acceptors in r²SCAN, the dopant's effect on the Fermi level differed by a median of 0.006 eV (2% of its depth), and for one in ten by over 0.04 eV (9%). Its effect on the mass differed by under 4% of the mass for nine in ten. ", "r²SCAN, a meta-GGA": {"k_mesh": "3×3×3, through Γ", "spin": "It was run without spin.", "outcome": "Each dopant gives 2 free electrons to the host's conduction band, or 9.5×10²⁰ cm⁻³.", "undoped_gap_eV": 1.647, "gap_change_eV": -0.054, "conduction_edge": {"shift_eV": -0.08, "weight_kept_percent": 95, "on_the_dopant_percent": 0.3}, "valence_edge": {"shift_eV": -0.026, "weight_kept_percent": 80, "on_the_dopant_percent": 0.0}, "free_electrons": {"with_the_dopant": {"fermi_level_above_the_conduction_edge_eV": 1.192, "fermi_level_above_the_valence_edge_eV": 2.785, "absorption_edge's_rise_eV": 1.149, "optical_mass_in_electron_masses": 0.392, "unscreened_plasma_energy_eV": 1.83}, "undoped_in_a_uniform_background": {"gap_change_eV": -0.02, "fermi_level_above_the_conduction_edge_eV": 1.212, "absorption_edge's_rise_eV": 1.204, "optical_mass_in_electron_masses": 0.388, "unscreened_plasma_energy_eV": 1.84}, "undoped_with_rigid_bands": {"fermi_level_above_the_conduction_edge_eV": 1.207, "absorption_edge's_rise_eV": 1.219, "optical_mass_in_electron_masses": 0.389, "unscreened_plasma_energy_eV": 1.84, "states_at_the_fermi_level_per_eV_cm3": 1.6e+21}, "rigid_bands'_change_with_spin_orbit_coupling": {"fermi_level's_depth_eV": -0.001, "optical_mass_percent": 0}}, "band_at_the_fermi_surface": {"slope_over_the_undoped_band's": 0.99, "with_only_the_seven_nearest_put_down_to_the_array": 0.99, "with_the_array's_own_slowing": 0.94, "weight_kept_percent": 94, "on_the_dopant_percent": 0.3, "on_the_replaced_atom_when_undoped_percent": 0.8}, "scattering_potential_for_electrons_eV_ang3": 21.0, "impurity_bands_in_the_gap": [{"mean_eV": 0.14, "range_eV": [0.06, 0.2], "filled_percent": 100, "on_the_dopant_percent": 0, "on_its_neighbours_percent": 50, "can_hold_electrons": 4}], "energies_looked_at_eV": [-1.2, 5.1]}, "TASK, a meta-GGA made for band gaps": {"k_mesh": "3×3×3, through Γ", "spin": "It was run without spin.", "outcome": "Each dopant gives 2 free electrons to the host's conduction band, or 9.5×10²⁰ cm⁻³.", "undoped_gap_eV": 2.666, "gap_change_eV": -0.092, "conduction_edge": {"shift_eV": -0.118, "weight_kept_percent": 95, "on_the_dopant_percent": 0.4}, "valence_edge": {"shift_eV": -0.025, "weight_kept_percent": 79, "on_the_dopant_percent": 0.0}, "free_electrons": {"with_the_dopant": {"fermi_level_above_the_conduction_edge_eV": 1.098, "fermi_level_above_the_valence_edge_eV": 3.672, "absorption_edge's_rise_eV": 1.02, "optical_mass_in_electron_masses": 0.396, "unscreened_plasma_energy_eV": 1.82}, "undoped_in_a_uniform_background": {"gap_change_eV": -0.051, "fermi_level_above_the_conduction_edge_eV": 1.119, "absorption_edge's_rise_eV": 1.082, "optical_mass_in_electron_masses": 0.394, "unscreened_plasma_energy_eV": 1.83}, "undoped_with_rigid_bands": {"fermi_level_above_the_conduction_edge_eV": 1.11, "absorption_edge's_rise_eV": 1.124, "optical_mass_in_electron_masses": 0.396, "unscreened_plasma_energy_eV": 1.82, "states_at_the_fermi_level_per_eV_cm3": 1.6e+21}}, "band_at_the_fermi_surface": {"slope_over_the_undoped_band's": 1.0, "with_only_the_seven_nearest_put_down_to_the_array": 1.0, "with_the_array's_own_slowing": 0.93, "weight_kept_percent": 94, "on_the_dopant_percent": 0.3, "on_the_replaced_atom_when_undoped_percent": 0.9}, "scattering_potential_for_electrons_eV_ang3": 16.0, "impurity_bands_in_the_gap": [{"mean_eV": 0.14, "range_eV": [0.07, 0.2], "filled_percent": 100, "on_the_dopant_percent": 0, "on_its_neighbours_percent": 49, "can_hold_electrons": 4}], "energies_looked_at_eV": [-1.1, 6.1]}, "LAK, a meta-GGA made for gaps and bonding": {"k_mesh": "3×3×3, through Γ", "spin": "It was run without spin.", "outcome": "Each dopant gives 2 free electrons to the host's conduction band, or 9.5×10²⁰ cm⁻³.", "undoped_gap_eV": 1.917, "gap_change_eV": -0.053, "conduction_edge": {"shift_eV": -0.078, "weight_kept_percent": 95, "on_the_dopant_percent": 0.4}, "valence_edge": {"shift_eV": -0.025, "weight_kept_percent": 81, "on_the_dopant_percent": 0.0}, "free_electrons": {"with_the_dopant": {"fermi_level_above_the_conduction_edge_eV": 1.154, "fermi_level_above_the_valence_edge_eV": 3.018, "absorption_edge's_rise_eV": 1.111, "optical_mass_in_electron_masses": 0.394, "unscreened_plasma_energy_eV": 1.83}, "undoped_in_a_uniform_background": {"gap_change_eV": -0.005, "fermi_level_above_the_conduction_edge_eV": 1.174, "absorption_edge's_rise_eV": 1.178, "optical_mass_in_electron_masses": 0.391, "unscreened_plasma_energy_eV": 1.83}, "undoped_with_rigid_bands": {"fermi_level_above_the_conduction_edge_eV": 1.172, "absorption_edge's_rise_eV": 1.182, "optical_mass_in_electron_masses": 0.392, "unscreened_plasma_energy_eV": 1.83, "states_at_the_fermi_level_per_eV_cm3": 1.6e+21}}, "band_at_the_fermi_surface": {"slope_over_the_undoped_band's": 0.99, "with_only_the_seven_nearest_put_down_to_the_array": 0.99, "with_the_array's_own_slowing": 0.93, "weight_kept_percent": 93, "on_the_dopant_percent": 0.3, "on_the_replaced_atom_when_undoped_percent": 0.9}, "scattering_potential_for_electrons_eV_ang3": 14.0, "impurity_bands_in_the_gap": [{"mean_eV": 0.15, "range_eV": [0.09, 0.22], "filled_percent": 100, "on_the_dopant_percent": 0, "on_its_neighbours_percent": 53, "can_hold_electrons": 4}], "energies_looked_at_eV": [-1.1, 5.4]}, "no_result": {"HSE06": "It wasn't run in this cell."}, "agreement": "The methods agree on the number of free carriers. At the undoped lattice the gap narrows in r²SCAN, TASK and LAK. Against the rigid bands', the optical mass changes by no more than 8% in r²SCAN, TASK and LAK."}, "run_times": ["PBEsol relaxation of a doped cell in VASP, 24 runs (40 to 80 atoms): 163 to 1,991 s each on 8 vCPUs (AMD EPYC, Intel Xeon).", "r²SCAN relaxation of a doped cell in VASP, 9 runs (40 to 160 atoms): 931 to 18,711 s each on 32 vCPUs (AMD EPYC, Intel Xeon).", "r²SCAN relaxation of a doped cell in VASP, 4 runs (40 atoms): 1,006 to 5,272 s each on 16 vCPUs (AMD EPYC, Intel Xeon).", "r²SCAN bands of the doped cell in VASP (160 atoms): 7,993 s on 32 vCPUs (AMD EPYC).", "r²SCAN bands of the undoped cell in VASP (160 atoms): 3,623 s on 32 vCPUs (Intel Xeon).", "r²SCAN bands of the undoped cell with carriers in a uniform background in VASP (160 atoms): 4,944 s on 32 vCPUs (AMD EPYC).", "TASK bands of the doped cell in VASP (160 atoms): 10,932 s on 32 vCPUs (AMD EPYC).", "TASK bands of the undoped cell in VASP (160 atoms): 4,369 s on 32 vCPUs (Intel Xeon).", "TASK bands of the undoped cell with carriers in a uniform background in VASP (160 atoms): 4,701 s on 32 vCPUs (AMD EPYC).", "LAK bands of the doped cell in VASP (160 atoms): 9,754 s on 32 vCPUs (AMD EPYC).", "LAK bands of the undoped cell in VASP (160 atoms): 3,950 s on 32 vCPUs (Intel Xeon).", "LAK bands of the undoped cell with carriers in a uniform background in VASP (160 atoms): 3,936 s on 32 vCPUs (Intel Xeon).", "r²SCAN stress of the doped cell in VASP (160 atoms): 15,971 s on 32 vCPUs (AMD EPYC).", "r²SCAN stress of the undoped cell in VASP (160 atoms): 5,708 s on 32 vCPUs (Intel Xeon)."]}